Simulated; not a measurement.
{"formula": "BaRuO3", "space_group": "Pm-3m", "property": "electric field gradients and quadrupole couplings", "method": {"name": "r²SCAN", "program": "dft", "known_error": "In our tests on 74 crystals, none a known magnet or with a U, 83 quadrupole couplings lay typically 10% from the measured ones, but small ones can be far off, and in four salts with nearly degenerate d orbitals Fe's Mössbauer splittings were mostly 1.6 to 3 times too large."}, "notes": ["The gradients are for atoms at rest. Vzz is the tensor's principal value of largest size. A coupling is the size of eQVzz/h, for the isotope's tabulated quadrupole moment Q (Stone, IAEA, INDC(NDS)-0833, 2021).", "The gradients are those of the magnetic state, whose order, uneven filling of the orbitals or slight distortion can give a site a gradient or an asymmetry that the structure's symmetry forbids. Where it makes a site's atoms differ, the largest is given. An NQR line leaves out the hyperfine field of that order, which would split it.", "The remaining notes are on the crystal's structure and ground state.", "Without a U, r²SCAN can turn an insulating oxide or halide with moments into a metal.", "r²SCAN can give a metal moments that are too large, or that the real one lacks, and can choose the wrong order."], "caution": "The crystal's structure or ground state is in some doubt; see the notes after the results.", "structure": {"cell": {"a": 4.014}, "sites": [["Ba", "1a", 0, 0, 0], ["Ru", "1b", 0.5, 0.5, 0.5], ["O", "3c", 0, 0.5, 0.5]], "relaxed_in": "r²SCAN", "starting_structure": "a calculated one from the Materials Project"}, "values": {"sites": {"Ba": {"Vzz_1e21_V_per_m2": 0.0}, "Ru": {"Vzz_1e21_V_per_m2": 0.0}, "O": {"Vzz_1e21_V_per_m2": 11.5, "asymmetry": 0.0, "Vzz_axis": "along ⟨100⟩ (towards a neighbouring Ru)", "isotope": "17O", "quadrupole_coupling_size_MHz": 7.09, "highest_NQR_line_MHz": 2.13}}}, "ground_state": {"method": "r²SCAN", "program": "dft", "energy_above_hull_meV_per_atom": 31, "magnetic_order": "ferromagnetic"}, "notes_on_the_results": {"notes": ["Among the atoms of O, Vzz lies along 3 different directions.", "By Löwdin's projections, O's p orbital along the axis of Vzz holds 1.47 electrons, and the two across it 1.72 each on average. These counts move charge from anions to cations, so they compare only between sites with like neighbours, and to about 0.03 electron. In our tests such counts followed large changes of a gradient, but not always those of about 10%.", "The remaining notes are on the crystal's structure and ground state.", "The crystal lies 31 meV per atom above another structure of this formula, one from the Materials Project in space group P6_3/mmc.", "The ground state leaves out spin–orbit coupling, which is strong on Ru, and can change or remove the moments, and with them the order and any gap."]}, "run_times": {"this_property": ["r²SCAN single point with electric field gradients, 2 runs (5 atoms, spin-polarised): 21 s (2,916 k-points) and 40 s (6,912 k-points) on 4 vCPUs (AMD EPYC).", "r²SCAN single point (5 atoms, 12×12×12 k-mesh, spin-polarised): 18 s on 4 vCPUs (AMD EPYC).", "Together these used 5.3 vCPU-minutes."]}}